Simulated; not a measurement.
{"formula": "MnBr2", "space_group": "R-3m", "property": "dielectric response", "method": {"name": "r²SCAN+U+rVV10 (U = 1.7 eV on Mn) finite displacements for the vibrations and the Born charges, by forces and Berry phases, and HSE06 perturbation theory for the electronic permittivity, at 0 K, in its magnetic order", "program": "dft", "known_error": "In our tests of this method on magnetic insulators in which HSE06 gave a value, most of them with a U, the electronic permittivity was typically 5% from the measured one (12 crystals, whose mean errors reached 10%), and the static one typically 7% (15, many measured at room temperature, whose mean errors reached 21%), but no tested crystal was made of layers or chains."}, "notes": ["The indices and the reflectance, at normal incidence, hold well below the gap and above the vibrations, and the polarisability is by Clausius and Mossotti's relation. A single permittivity is a mean over directions, and the single index and the reflectance follow from the mean electronic permittivity. The principal indices are listed lowest first, and the birefringence is their spread.", "Tensors have x along a and y in the plane of a and b, and a Born tensor is that of the atom at its site's listed position, with a row for each direction of the field.", "The listed frequencies are harmonic, at Γ and transverse, with each degenerate set given once. Stability away from Γ wasn't calculated.", "The remaining notes are on the crystal's structure and ground state.", "In our tests on five chlorides and bromides, the gap in r²SCAN with a U was up to 1.5 eV too narrow.", "r²SCAN+U+rVV10 can choose the wrong magnetic order, or give one to a crystal that really has none."], "caution": "Some of these results are doubtful; see the notes after them.", "structure": {"cell": {"a": 3.862, "c": 18.772}, "sites": [["Mn", "3a", 0, 0, 0], ["Br", "6c", 0, 0, 0.2525]], "relaxed_in": "r²SCAN+U+rVV10 (U = 1.7 eV on Mn)", "starting_structure": "a calculated one from the Materials Project"}, "values": {"static_permittivity": 7.17, "electronic_permittivity": 3.65, "ionic_permittivity": 3.51, "refractive_index": 1.91, "principal_refractive_indices": [1.807, 1.961, 1.961], "birefringence": 0.154, "reflectance_below_the_gap": 0.098, "electronic_polarisability_Å3_per_formula_unit": 9.05, "static_permittivity_tensor": [[8.75, 0, 0], [0, 8.75, 0], [0, 0, 4.0]], "electronic_permittivity_tensor": [[3.84, 0, 0], [0, 3.84, 0], [0, 0, 3.26]], "born_charges_e": [{"site": "Mn", "mean": 2.24, "tensor": [[2.6, 0, 0], [0, 2.6, 0], [0, 0, 1.51]]}, {"site": "Br", "mean": -1.12, "tensor": [[-1.3, 0, 0], [0, -1.3, 0], [0, 0, -0.75]]}], "infrared_active_frequencies_cm-1": [143, 215], "permittivity_that_each_adds": [3.27, 0.24], "other_optical_frequencies_cm-1": [90, 153], "highest_polar_longitudinal_frequency_cm-1": 238}, "ground_state": {"method": "r²SCAN+U+rVV10", "program": "dft", "energy_above_hull_meV_per_atom": 0, "magnetic_order": "antiferromagnetic"}, "notes_on_the_results": {"notes": ["Those differ slightly, which adds to the error of any difference between the runs, and can by itself fail a check.", "Perturbation theory here doesn't take r²SCAN with spin, so the electronic permittivity is HSE06's, on the same structure. The field's k-mesh was a little too coarse. So HSE06's response is corrected by half of the change that PBEsol+U shows from that mesh to a converged one, since HSE06's electronic permittivity changed by about that share in our tests. Uncorrected, the mean electronic permittivity is 3.60.", "Of the 3.51 that the ions add to the mean permittivity, 3.27 comes from the vibration at 143 cm⁻¹ (kinetic energy 74% Mn and 26% Br). The polar vibrations' mean frequency, weighted by what each adds and taken over inverse squares, is 146 cm⁻¹.", "The lowest optical vibration's kinetic energy is 100% Br, and the highest one's 74% Mn and 26% Br.", "The structure's symmetry forbids piezoelectricity.", "For comparison, the crystal was relaxed again and calculated wholly in PBEsol, with a U of 3.9 eV on Mn, without dispersion forces. Its volume there is 4.7% larger. Its gap on the k-mesh is then 3.42 eV. That gives a mean electronic permittivity of 3.75 and a static one of 7.15, with the lowest vibration at 86 cm⁻¹. That relaxation, and any run in PBEsol with phonons or Berry phases, count in this record's times, but not in its values."]}, "run_times": {"this_property": ["r²SCAN+U+rVV10 finite-difference Γ-point phonons with their ground state (6 atoms, 100 k-points, spin-polarised): 42 s on 16 vCPUs (Intel Xeon).", "r²SCAN+U+rVV10 single point with Berry-phase polarisation (6 atoms, 6×6×6 k-mesh, spin-polarised): 12 s on 4 vCPUs (Intel Xeon).", "r²SCAN+U+rVV10 single point with Berry-phase polarisation, 3 runs (6 atoms, 6×6×6 k-mesh, spin-polarised): 11 to 25 s each on 16 vCPUs, summing to 55 s.", "HSE06 single point (6 atoms, 16 k-points, spin-polarised): 4 s on 16 vCPUs (AMD EPYC).", "HSE06 DFPT permittivity and Born charges with their ground state (6 atoms, 16 k-points, spin-polarised): 4.1 min on 16 vCPUs (AMD EPYC).", "PBEsol+U single point, 2 runs (6 atoms, spin-polarised): 7 s (100 k-points) and 9 s (256 k-points) on 4 vCPUs (Intel Xeon).", "PBEsol+U single point with band energies, 4 runs (6 atoms, 256 k-points, spin-polarised): from 11 s (bands at 18 k-points) to 16 s (bands at 59 k-points) on 4 vCPUs (Intel Xeon), summing to 54 s.", "PBEsol+U DFPT permittivity and Born charges with their ground state (6 atoms, 16 k-points, spin-polarised): 35 s on 4 vCPUs (Intel Xeon).", "PBEsol+U DFPT permittivity and Born charges with their ground state (6 atoms, 100 k-points, further k-points of its own for the field's response, spin-polarised): 46 s on 4 vCPUs (Intel Xeon).", "PBEsol+U relaxation, 2 runs (6 atoms, spin-polarised): 11 s (256 k-points, 2 steps) and 15 s (100 k-points, 7 steps) on 4 vCPUs (Intel Xeon).", "PBEsol+U DFPT Γ-point phonons, permittivity and Born charges with their ground state (6 atoms, 64 k-points, further k-points of its own for the field's response, spin-polarised): 14 s on 16 vCPUs (AMD EPYC).", "Together these used 1.8 vCPU-hours."]}}